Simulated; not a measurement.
{"formula": "Li2ZnSnSe4", "space_group": "Pc", "property": "relaxed structure and ground state", "method": {"name": "B3LYP", "program": "dft", "in_general": "The crystal is relaxed with density functional theory in a plane-wave PAW code, using B3LYP, a hybrid functional that was fitted to molecules, with a fifth of exact exchange, with spin. DFT starts from a learned potential's guess (PET-MAD or PET-OMat) where that lies near the starting structure, and from the starting structure too where the guess goes far. A few collinear magnetic orders are tried wherever a moment survives, and the relaxation keeps the starting symmetry unless such an order lowers it. All this is at 0 K, for perfectly ordered crystals, without zero-point energy, spin–orbit coupling, a Hubbard U or long-range dispersion forces. Here r²SCAN relaxes each crystal first and searches its magnetic orders. B3LYP then relaxes it again on a coarser k-mesh, and its energy is corrected to the usual mesh by the change that r²SCAN shows between the two. In HSE06, where we tested it, that leaves an error of about 2 meV per atom in an insulator, and up to 20 in a metal. Where both functionals give a crystal no moments and a gap of over 0.15 eV, and r²SCAN shows that the coarser mesh displaces its structure, that is corrected in the same way."}, "values": {"volume_Å3_per_atom": 26.07, "density_g_per_cm3": 4.09, "formation_energy_eV_per_atom": -0.993, "band_gap_eV": 2.74, "least_direct_gap_eV": 2.74, "magnetic_order": "none"}, "structure": {"cell": {"a": 6.847, "b": 7.188, "c": 10.891, "beta": 128.9}, "sites": [["Li", "2a", 0, 0.1589, 0], ["Li", "2a", 0.2515, 0.335, 0.7528], ["Zn", "2a", 0.7473, 0.3251, 0.2495], ["Sn", "2a", 0.499, 0.1729, 0.5014], ["Se", "2a", 0.1191, 0.1805, 0.4975], ["Se", "2a", 0.3813, 0.3286, 0.2512], ["Se", "2a", 0.6253, 0.165, 0.0058], ["Se", "2a", 0.8676, 0.3438, 0.749]], "relaxed_in": "B3LYP", "starting_structure": "a measured one from the Crystallography Open Database", "before_relaxation": {"space_group": "Pc", "cell": {"a": 6.685, "b": 7.03, "c": 10.671, "beta": 128.74}, "sites": [["Li", "2a", 0, 0.159, 0], ["Li", "2a", 0.262, 0.3307, 0.766], ["Zn", "2a", 0.7396, 0.3249, 0.248], ["Sn", "2a", 0.4905, 0.1733, 0.4991], ["Se", "2a", 0.1115, 0.1819, 0.4969], ["Se", "2a", 0.3713, 0.329, 0.2493], ["Se", "2a", 0.6181, 0.165, 0.0036], ["Se", "2a", 0.8616, 0.343, 0.7473]]}}, "measured": ["Measured at an unlisted temperature: a = 6.685 Å, b = 7.030 Å, c = 10.671 Å and β = 128.74° (Zhang et al., Dalton Transactions, 2015; COD 7035178). The relaxed volume is 6.6% larger. In the measured cell, the relaxed fractional coordinates put every atom within 0.12 Å of its measured place."], "notes_on_the_results": {"notes": ["Relaxed Li₂ZnSnSe₄: space group Pc, 16 atoms in the primitive cell, 26.07 Å³ per atom, 4.09 g/cm³", "Neighbours: Li1 and Li2 have 4 Se at 2.57 to 2.64 Å [LiSe₄ tetrahedron, angles 107 to 113°]. Zn has 4 Se (1 at 2.49, 1 at 2.51 and 2 at 2.52 Å) [ZnSe₄ tetrahedron, angles 106 to 113°]. Sn has 4 Se (1 at 2.56, 2 at 2.57 and 1 at 2.58 Å) [SnSe₄ tetrahedron]. Se1, Se2, Se3 and Se4 have 1 Zn at 2.49 to 2.52 Å, 2 Li at 2.57 to 2.64 Å and 1 Sn at 2.56 to 2.58 Å.", "Formation energy: −0.993 eV per atom, from bcc Li (space group Im-3m), hcp Zn (space group P6_3/mmc), grey Sn (space group Fd-3m) and trigonal Se (space group P3_121).", "Magnetism: no moments.", "r²SCAN had relaxed the crystal to 24.89 Å³ per atom.", "Band gap (B3LYP): 2.74 eV, direct, at Γ. On this structure r²SCAN's gap is 1.95 eV, and direct."]}, "run_times": {"this_calculation": ["r²SCAN single point, 2 runs (16 atoms): 23 s (18 k-points) and 24 s (36 k-points, spin-polarised) on 4 vCPUs.", "r²SCAN single point, 2 runs (16 atoms, 96 k-points): 10 to 17 s each on 16 vCPUs (AMD EPYC).", "r²SCAN relaxation (16 atoms, 36 k-points, 4 steps): 8 s on 16 vCPUs (AMD EPYC).", "B3LYP relaxation (16 atoms, 18 k-points, 6 steps): 56 s on 16 vCPUs (AMD EPYC).", "r²SCAN single point with band energies (16 atoms, 24 k-points, bands at 75 k-points): 15 s on 16 vCPUs (AMD EPYC).", "r²SCAN single point with band energies (16 atoms, 24 k-points, bands at 15 k-points): 40 s on 4 vCPUs (Intel Xeon).", "B3LYP single point with band energies (16 atoms, 24 k-points, bands at 2 k-points): 75 s on 16 vCPUs (Intel Xeon).", "Together these used 54 vCPU-minutes."]}}